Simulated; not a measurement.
{"formula": "BaAgAsS4", "space_group": "I-4", "property": "band gap", "method": {"name": "HSE06, without phonons or spin–orbit coupling, but for the values that name the coupling", "program": "dft", "known_error": "In our tests on 80 compounds of Cu or Ag, HSE06 missed the measured gap by 0.35 eV on average, and was usually too narrow."}, "notes": ["HSE06's band edges were sought on its k-mesh, at points where the ground state's bands lie at or near their edges, and where its own levels pointed to a narrower gap. So a place that symmetry doesn't fix is usually taken from those bands, and is only rough.", "Coordinates of k are in the reciprocal axes of the conventional cell."], "structure": {"cell": {"a": 7.256, "c": 7.755}, "sites": [["Ag", "2a", 0, 0, 0], ["Ba", "2b", 0, 0, 0.5], ["As", "2c", 0, 0.5, 0.25], ["S", "8g", 0.1526, 0.2802, 0.121]], "relaxed_in": "r²SCAN+rVV10", "starting_structure": "a calculated one from the Alexandria database"}, "values": {"band_gap_eV": 2.6, "gap_type": "indirect", "valence_top_at": "Γ", "conduction_bottom_at": "near k = (0.75, 0.08, 0)", "least_direct_gap_eV": 2.63, "least_direct_gap_at": "Γ", "band_gap_with_spin_orbit_eV": 2.59}, "ground_state": {"method": "r²SCAN+rVV10", "program": "dft", "energy_above_hull_meV_per_atom": 133, "band_gap_eV": 1.85, "magnetic_order": "none"}, "notes_on_the_results": {"notes": ["The gap with spin–orbit coupling is HSE06's, less the 0.01 eV that the coupling takes from the gap in r²SCAN on this structure."]}, "run_times": {"this_property": ["HSE06 single point with band energies (7 atoms, 4×4×4 k-mesh, bands at 3 k-points): 17 s on 16 vCPUs (AMD EPYC).", "r²SCAN single point, 2 runs (7 atoms): 9 s (4×4×4 k-mesh) and 11 s (192 k-points) on 4 vCPUs (AMD EPYC).", "r²SCAN single point with band energies, 3 runs (7 atoms, 4×4×4 k-mesh): from 10 s (bands at 13 k-points) to 16 s (bands at 42 k-points) on 4 vCPUs (AMD EPYC), summing to 36 s.", "r²SCAN+SOC single point with band energies (7 atoms, 4×4×4 k-mesh, with a search for the band edges over many further k-points): 19 s on 16 vCPUs (AMD EPYC).", "Together these used 13 vCPU-minutes.", "Of these, the runs added for a study of the band edges with spin–orbit coupling (methods run: r²SCAN, r²SCAN+SOC) used 8.8 vCPU-minutes.", "A calculation may also rest on runs that weren't added for it."]}}